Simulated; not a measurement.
{"series": "the passivants of one O vacancy (at O257, a vacancy of O) in a stack of amorphous HfO₂ on amorphous InGaZn₄O₇, by the passivant", "what_changes": "the passivant", "about": "These values are gathered from the members' own records, and the series may have further members that aren't given here. A pair of members is compared in the methods that have both. The methods disagree on it if two put it in opposite orders, each by more than any stated margin, and it's otherwise too close to tell if one is within that margin. Signs are counted likewise. A percentage is null where the mean size is within the margin. Agreement between methods doesn't show that they're right.", "quantities": [{"quantity": "the binding energy against the free atoms or radicals, in eV, with the Fermi level at mid-gap in amorphous InGaZn₄O₇", "methods_and_checks": ["Plane-wave PAW DFT, with waves that fade out about a cutoff of 510 eV and end at 561, the one k-point (¼, ¼, ¼) and 0.01 eV of Gaussian smearing. The meta-GGA r²SCAN and the screened hybrid HSE06 each relaxed all the atoms, at a fixed lattice. The learned potential PET-MAD proposed the forms. Each defect is in its lowest held charge, and a group such as OH is whole unless a note says otherwise. A layer's band edges are calculated apart, in the same functional on a k-mesh, and lined up by the potential at its inner atoms. They are the bulk material's, and lack a thin layer's confinement, though a monolayer's are those of the lone sheet. A crystal's have r²SCAN's shift from spin–orbit coupling, which nothing else has, and a glass's lie in the tails of its bands. Against 10 measured activation energies of H₂'s reaction with dangling bonds and of the H's loss, with zero-point terms, HSE06 was 0.35 eV off on average (16% of their size). That missed our marks, but beat predicting no change between like cases. The others' mean misses were: HISS 0.36 eV (17%), r²SCAN 0.39 eV (18%). At the Si and Ge of a channel, its barriers counted from H₂ in the gas were on average 0.33 eV too low (21%), and its energies to free an H atom 0.48 eV too high (18%). Some of the measured barriers count from H₂ dissolved in the oxide, which could move that first error by 0.1 eV (6%) either way. Those are all in Si, SiGe, SiC or SiO₂, and no other material's, passivant's or step's energy was checked. r²SCAN's anharmonic X–H stretches were on average 2.6% from 12 measured ones, some of them on free surfaces. That failed our check, as it did no better between like cases than predicting no change. Against 10 measured levels of dangling bonds at Si and SiC under SiO₂, HSE06 was 0.58 eV off on average (28% of the gap). That failed our check, as it did no better between like cases than predicting no change. On Si its +1/0 levels were on average 0.31 eV too low (28%), and its 0/−1 levels 0.13 eV too high (12%). On SiC those of a C adatom over a second-layer C, which may not be the measured centre, were 2.01 eV too high (62%). Against 46 measured levels of main-group defects in bulk crystals, placed in the middle of such stacks' channels, HSE06 gave a value for 43, and was 0.13 eV off on average (7% of the gap). That missed our marks, but beat predicting no change between like cases. Against 24 measured levels of transition metals placed likewise, HSE06 was 0.18 eV off on average (13% of the gap). That passed our check. Against 9 measured levels in insulators, which are less surely assigned, HSE06 gave a value for 7, and was 0.54 eV off on average (8% of the insulator's calculated gap), mostly too low. That missed our marks, but beat predicting no change between like cases. Against 36 measured valence offsets at insulators, HSE06 was 0.73 eV off on average (36% of their size), mostly too low. That missed our marks, but beat predicting no change between like cases. HSE06's isotropic hyperfine couplings were a median of 22% from 9 measured ones. That missed our marks, but beat predicting no change between like cases."], "members": [{"member": "2 F", "note": "At mid-gap HSE06 has the charge +2 when bare, and 0 with the passivant. Bare: In HSE06's charge +2 the atoms that have moved or rebonded reach nearly or right across the cell, so that form may need its own periodic images. Bare: In r²SCAN charge +2 lies 3.14 eV lower, by its relaxation alone, once the defect has moved to a site nearby, which isn't counted here. ", "HSE06": 8.48, "HISS": 8.82, "r²SCAN": 9.59}, {"member": "2 H", "note": "At mid-gap HSE06 has the charge +2 when bare, and +4 with the passivant. Bare: In HSE06's charge +2 the atoms that have moved or rebonded reach nearly or right across the cell, so that form may need its own periodic images. In HSE06's charge +4 the passivant has left the vacancy's neighbours, and bonds only to O223 and O263. That charge's energies and levels are those of the open vacancy with the passivant beside it. In HSE06's charge +3 the passivant has left the vacancy's neighbours, and bonds only to O108 and O244. The vacancy has itself moved or spread, so that charge's energies and levels include a rearrangement. Bare: In r²SCAN charge +2 lies 3.05 eV lower, by its relaxation alone, once the defect has moved to a site nearby, which isn't counted here. With the passivant: In HSE06's charge +3 every held start rebonded, so that the defect left the site at which it was made, or spread into the glass. A level to a charge that stayed includes that rearrangement, which needn't be undone when the carrier returns. With the passivant: In r²SCAN charge +4 lies 2.67 eV lower, by its relaxation alone, once the defect has moved to a site nearby, which isn't counted here. With the passivant: In r²SCAN charge +1 lies 0.99 eV lower, by its relaxation alone, once the defect has moved to a site nearby, which isn't counted here. With the passivant: In HSE06 these atoms have left their sites in the clean stack, by up to 1.6 Å: in charge +2, Zn45. The energies and levels of such a charge include that rearrangement. With the passivant: In charge +1 and 0 the atoms ended in different forms in HSE06 and r²SCAN, so part of their difference is one of structure. ", "HSE06": 8.05, "HISS": 8.19, "r²SCAN": 7.83}, {"member": "F", "note": "At mid-gap HSE06 has the charge +2 when bare, and +1 with the passivant. Bare: In HSE06's charge +2 the atoms that have moved or rebonded reach nearly or right across the cell, so that form may need its own periodic images. Bare: In r²SCAN charge +2 lies 3.14 eV lower, by its relaxation alone, once the defect has moved to a site nearby, which isn't counted here. ", "HSE06": 5.43, "HISS": 5.6, "r²SCAN": 5.93}, {"member": "H", "note": "At mid-gap HSE06 has the charge +2 when bare, and +2 with the passivant. Bare: In HSE06's charge +2 the atoms that have moved or rebonded reach nearly or right across the cell, so that form may need its own periodic images. In HSE06's charge +3 the passivant has left the vacancy's neighbours, and bonds only to O223. That charge's energies and levels are those of the open vacancy with the passivant beside it. In HSE06's charge +2 the passivant has left the vacancy's neighbours, and bonds only to O108. The vacancy has itself moved or spread, so that charge's energies and levels include a rearrangement. In HSE06's charge +1 the passivant has left the vacancy's neighbours, and bonds only to O108. The vacancy has itself moved or spread, so that charge's energies and levels include a rearrangement. Bare: In r²SCAN charge +2 lies 3.14 eV lower, by its relaxation alone, once the defect has moved to a site nearby, which isn't counted here. With the passivant: In r²SCAN charge +3 lies 3.45 eV lower, by its relaxation alone, once the defect has moved to a site nearby, which isn't counted here. With the passivant: In r²SCAN charge +2 lies 0.16 eV lower, by its relaxation alone, once the defect has moved to a site nearby, which isn't counted here. With the passivant: In HSE06 these atoms have left their sites in the clean stack, by up to 1.8 Å: in charge +2 and +1, Zn45 and O237. The energies and levels of such a charge include that rearrangement. ", "HSE06": 5.1, "HISS": 5.2, "r²SCAN": 4.96}, {"member": "N", "note": "At mid-gap HSE06 has the charge +2 when bare, and +4 with the passivant. Bare: In HSE06's charge +2 the atoms that have moved or rebonded reach nearly or right across the cell, so that form may need its own periodic images. Bare: In r²SCAN charge +2 lies 3.05 eV lower, by its relaxation alone, once the defect has moved to a site nearby, which isn't counted here. With the passivant: In HSE06 these atoms have left their sites in the clean stack, by up to 3.3 Å: in charge +5 and +3, Zn45, Zn51, O197 and O237; in charge +4, Zn45, Zn51 and O237; in charge +2, Zn45 and O237; in charge +1, O108 and O237. The energies and levels of such a charge include that rearrangement. With the passivant: In charge +4 and +3 the atoms ended in different forms in HSE06 and r²SCAN, so part of their difference is one of structure. With the passivant: In HSE06's charge +5 the stack has rebonded well beyond the defect, and an atom over 5 Å away has moved by over 1 Å. Its energy and levels include that rearrangement. ", "HSE06": 6.98, "HISS": 7.05, "r²SCAN": 5.66}], "agreement": {"margin": 0.05, "all methods": {"on_each_member's_sign": {"agree": 5, "disagree": 0}, "on_each_pair's_order": {"agree": 9, "disagree": 1}}, "HISS against HSE06": {"on_each_member's_sign": {"agree": 5, "disagree": 0}, "on_each_pair's_order": {"agree": 10, "disagree": 0}, "mean_difference": 0.164, "mean_absolute_difference_as_percent_of_the_mean_size": 2.4, "mean_absolute_difference_in_changes_between_members_as_percent_of_their_mean_size": 6.5}, "r²SCAN against HSE06": {"on_each_member's_sign": {"agree": 5, "disagree": 0}, "on_each_pair's_order": {"agree": 9, "disagree": 1}, "mean_difference": -0.014, "mean_absolute_difference_as_percent_of_the_mean_size": 9.7, "mean_absolute_difference_in_changes_between_members_as_percent_of_their_mean_size": 59.5}}}, {"quantity": "the energy that passivation takes up, in eV, with atoms exchanged with their elements and the Fermi level at mid-gap in amorphous InGaZn₄O₇", "methods_and_checks": ["Plane-wave PAW DFT, with waves that fade out about a cutoff of 510 eV and end at 561, the one k-point (¼, ¼, ¼) and 0.01 eV of Gaussian smearing. The meta-GGA r²SCAN and the screened hybrid HSE06 each relaxed all the atoms, at a fixed lattice. The learned potential PET-MAD proposed the forms. Each defect is in its lowest held charge, and a group such as OH is whole unless a note says otherwise. A layer's band edges are calculated apart, in the same functional on a k-mesh, and lined up by the potential at its inner atoms. They are the bulk material's, and lack a thin layer's confinement, though a monolayer's are those of the lone sheet. A crystal's have r²SCAN's shift from spin–orbit coupling, which nothing else has, and a glass's lie in the tails of its bands. Against 10 measured activation energies of H₂'s reaction with dangling bonds and of the H's loss, with zero-point terms, HSE06 was 0.35 eV off on average (16% of their size). That missed our marks, but beat predicting no change between like cases. The others' mean misses were: HISS 0.36 eV (17%), r²SCAN 0.39 eV (18%). At the Si and Ge of a channel, its barriers counted from H₂ in the gas were on average 0.33 eV too low (21%), and its energies to free an H atom 0.48 eV too high (18%). Some of the measured barriers count from H₂ dissolved in the oxide, which could move that first error by 0.1 eV (6%) either way. Those are all in Si, SiGe, SiC or SiO₂, and no other material's, passivant's or step's energy was checked. r²SCAN's anharmonic X–H stretches were on average 2.6% from 12 measured ones, some of them on free surfaces. That failed our check, as it did no better between like cases than predicting no change. Against 10 measured levels of dangling bonds at Si and SiC under SiO₂, HSE06 was 0.58 eV off on average (28% of the gap). That failed our check, as it did no better between like cases than predicting no change. On Si its +1/0 levels were on average 0.31 eV too low (28%), and its 0/−1 levels 0.13 eV too high (12%). On SiC those of a C adatom over a second-layer C, which may not be the measured centre, were 2.01 eV too high (62%). Against 46 measured levels of main-group defects in bulk crystals, placed in the middle of such stacks' channels, HSE06 gave a value for 43, and was 0.13 eV off on average (7% of the gap). That missed our marks, but beat predicting no change between like cases. Against 24 measured levels of transition metals placed likewise, HSE06 was 0.18 eV off on average (13% of the gap). That passed our check. Against 9 measured levels in insulators, which are less surely assigned, HSE06 gave a value for 7, and was 0.54 eV off on average (8% of the insulator's calculated gap), mostly too low. That missed our marks, but beat predicting no change between like cases. Against 36 measured valence offsets at insulators, HSE06 was 0.73 eV off on average (36% of their size), mostly too low. That missed our marks, but beat predicting no change between like cases. HSE06's isotropic hyperfine couplings were a median of 22% from 9 measured ones. That missed our marks, but beat predicting no change between like cases."], "members": [{"member": "2 F", "note": "At mid-gap HSE06 has the charge +2 when bare, and 0 with the passivant. Bare: In HSE06's charge +2 the atoms that have moved or rebonded reach nearly or right across the cell, so that form may need its own periodic images. Bare: In r²SCAN charge +2 lies 3.14 eV lower, by its relaxation alone, once the defect has moved to a site nearby, which isn't counted here. ", "HSE06": -6.92, "HISS": -7.52, "r²SCAN": -7.88}, {"member": "2 H", "note": "At mid-gap HSE06 has the charge +2 when bare, and +4 with the passivant. Bare: In HSE06's charge +2 the atoms that have moved or rebonded reach nearly or right across the cell, so that form may need its own periodic images. In HSE06's charge +4 the passivant has left the vacancy's neighbours, and bonds only to O223 and O263. That charge's energies and levels are those of the open vacancy with the passivant beside it. In HSE06's charge +3 the passivant has left the vacancy's neighbours, and bonds only to O108 and O244. The vacancy has itself moved or spread, so that charge's energies and levels include a rearrangement. Bare: In r²SCAN charge +2 lies 3.05 eV lower, by its relaxation alone, once the defect has moved to a site nearby, which isn't counted here. With the passivant: In HSE06's charge +3 every held start rebonded, so that the defect left the site at which it was made, or spread into the glass. A level to a charge that stayed includes that rearrangement, which needn't be undone when the carrier returns. With the passivant: In r²SCAN charge +4 lies 2.67 eV lower, by its relaxation alone, once the defect has moved to a site nearby, which isn't counted here. With the passivant: In r²SCAN charge +1 lies 0.99 eV lower, by its relaxation alone, once the defect has moved to a site nearby, which isn't counted here. With the passivant: In HSE06 these atoms have left their sites in the clean stack, by up to 1.6 Å: in charge +2, Zn45. The energies and levels of such a charge include that rearrangement. With the passivant: In charge +1 and 0 the atoms ended in different forms in HSE06 and r²SCAN, so part of their difference is one of structure. ", "HSE06": -3.52, "HISS": -3.66, "r²SCAN": -3.16}, {"member": "F", "note": "At mid-gap HSE06 has the charge +2 when bare, and +1 with the passivant. Bare: In HSE06's charge +2 the atoms that have moved or rebonded reach nearly or right across the cell, so that form may need its own periodic images. Bare: In r²SCAN charge +2 lies 3.14 eV lower, by its relaxation alone, once the defect has moved to a site nearby, which isn't counted here. ", "HSE06": -4.66, "HISS": -4.95, "r²SCAN": -5.07}, {"member": "H", "note": "At mid-gap HSE06 has the charge +2 when bare, and +2 with the passivant. Bare: In HSE06's charge +2 the atoms that have moved or rebonded reach nearly or right across the cell, so that form may need its own periodic images. In HSE06's charge +3 the passivant has left the vacancy's neighbours, and bonds only to O223. That charge's energies and levels are those of the open vacancy with the passivant beside it. In HSE06's charge +2 the passivant has left the vacancy's neighbours, and bonds only to O108. The vacancy has itself moved or spread, so that charge's energies and levels include a rearrangement. In HSE06's charge +1 the passivant has left the vacancy's neighbours, and bonds only to O108. The vacancy has itself moved or spread, so that charge's energies and levels include a rearrangement. Bare: In r²SCAN charge +2 lies 3.14 eV lower, by its relaxation alone, once the defect has moved to a site nearby, which isn't counted here. With the passivant: In r²SCAN charge +3 lies 3.45 eV lower, by its relaxation alone, once the defect has moved to a site nearby, which isn't counted here. With the passivant: In r²SCAN charge +2 lies 0.16 eV lower, by its relaxation alone, once the defect has moved to a site nearby, which isn't counted here. With the passivant: In HSE06 these atoms have left their sites in the clean stack, by up to 1.8 Å: in charge +2 and +1, Zn45 and O237. The energies and levels of such a charge include that rearrangement. ", "HSE06": -2.83, "HISS": -2.94, "r²SCAN": -2.62}, {"member": "N", "note": "At mid-gap HSE06 has the charge +2 when bare, and +4 with the passivant. Bare: In HSE06's charge +2 the atoms that have moved or rebonded reach nearly or right across the cell, so that form may need its own periodic images. Bare: In r²SCAN charge +2 lies 3.05 eV lower, by its relaxation alone, once the defect has moved to a site nearby, which isn't counted here. With the passivant: In HSE06 these atoms have left their sites in the clean stack, by up to 3.3 Å: in charge +5 and +3, Zn45, Zn51, O197 and O237; in charge +4, Zn45, Zn51 and O237; in charge +2, Zn45 and O237; in charge +1, O108 and O237. The energies and levels of such a charge include that rearrangement. With the passivant: In charge +4 and +3 the atoms ended in different forms in HSE06 and r²SCAN, so part of their difference is one of structure. With the passivant: In HSE06's charge +5 the stack has rebonded well beyond the defect, and an atom over 5 Å away has moved by over 1 Å. Its energy and levels include that rearrangement. ", "r²SCAN": -0.87}]}, {"quantity": "the level +4/+3 with the passivant, in eV over the valence edge of amorphous InGaZn₄O₇", "methods_and_checks": ["Plane-wave PAW DFT, with waves that fade out about a cutoff of 510 eV and end at 561, the one k-point (¼, ¼, ¼) and 0.01 eV of Gaussian smearing. The meta-GGA r²SCAN and the screened hybrid HSE06 each relaxed all the atoms, at a fixed lattice. The learned potential PET-MAD proposed the forms. Each defect is in its lowest held charge, and a group such as OH is whole unless a note says otherwise. A layer's band edges are calculated apart, in the same functional on a k-mesh, and lined up by the potential at its inner atoms. They are the bulk material's, and lack a thin layer's confinement, though a monolayer's are those of the lone sheet. A crystal's have r²SCAN's shift from spin–orbit coupling, which nothing else has, and a glass's lie in the tails of its bands. Against 10 measured activation energies of H₂'s reaction with dangling bonds and of the H's loss, with zero-point terms, HSE06 was 0.35 eV off on average (16% of their size). That missed our marks, but beat predicting no change between like cases. The others' mean misses were: HISS 0.36 eV (17%), r²SCAN 0.39 eV (18%). At the Si and Ge of a channel, its barriers counted from H₂ in the gas were on average 0.33 eV too low (21%), and its energies to free an H atom 0.48 eV too high (18%). Some of the measured barriers count from H₂ dissolved in the oxide, which could move that first error by 0.1 eV (6%) either way. Those are all in Si, SiGe, SiC or SiO₂, and no other material's, passivant's or step's energy was checked. r²SCAN's anharmonic X–H stretches were on average 2.6% from 12 measured ones, some of them on free surfaces. That failed our check, as it did no better between like cases than predicting no change. Against 10 measured levels of dangling bonds at Si and SiC under SiO₂, HSE06 was 0.58 eV off on average (28% of the gap). That failed our check, as it did no better between like cases than predicting no change. On Si its +1/0 levels were on average 0.31 eV too low (28%), and its 0/−1 levels 0.13 eV too high (12%). On SiC those of a C adatom over a second-layer C, which may not be the measured centre, were 2.01 eV too high (62%). Against 46 measured levels of main-group defects in bulk crystals, placed in the middle of such stacks' channels, HSE06 gave a value for 43, and was 0.13 eV off on average (7% of the gap). That missed our marks, but beat predicting no change between like cases. Against 24 measured levels of transition metals placed likewise, HSE06 was 0.18 eV off on average (13% of the gap). That passed our check. Against 9 measured levels in insulators, which are less surely assigned, HSE06 gave a value for 7, and was 0.54 eV off on average (8% of the insulator's calculated gap), mostly too low. That missed our marks, but beat predicting no change between like cases. Against 36 measured valence offsets at insulators, HSE06 was 0.73 eV off on average (36% of their size), mostly too low. That missed our marks, but beat predicting no change between like cases. HSE06's isotropic hyperfine couplings were a median of 22% from 9 measured ones. That missed our marks, but beat predicting no change between like cases."], "members": [{"member": "2 H", "note": "In HSE06 these two charges are never the lowest together. In HSE06's charge +4 the passivant has left the vacancy's neighbours, and bonds only to O223 and O263. That charge's energies and levels are those of the open vacancy with the passivant beside it. In HSE06's charge +3 the passivant has left the vacancy's neighbours, and bonds only to O108 and O244. The vacancy has itself moved or spread, so that charge's energies and levels include a rearrangement. Bare: In r²SCAN charge +2 lies 3.05 eV lower, by its relaxation alone, once the defect has moved to a site nearby, which isn't counted here. With the passivant: In HSE06's charge +3 every held start rebonded, so that the defect left the site at which it was made, or spread into the glass. A level to a charge that stayed includes that rearrangement, which needn't be undone when the carrier returns. With the passivant: In r²SCAN charge +4 lies 2.67 eV lower, by its relaxation alone, once the defect has moved to a site nearby, which isn't counted here. With the passivant: In r²SCAN charge +1 lies 0.99 eV lower, by its relaxation alone, once the defect has moved to a site nearby, which isn't counted here. With the passivant: In HSE06 these atoms have left their sites in the clean stack, by up to 1.6 Å: in charge +2, Zn45. The energies and levels of such a charge include that rearrangement. With the passivant: In charge +1 and 0 the atoms ended in different forms in HSE06 and r²SCAN, so part of their difference is one of structure. ", "HSE06": 1.64, "HISS": 2.2, "TASK": 0.77, "r²SCAN": 0.75}, {"member": "N", "note": "In HSE06 these two charges are never the lowest together. Bare: In r²SCAN charge +2 lies 3.05 eV lower, by its relaxation alone, once the defect has moved to a site nearby, which isn't counted here. With the passivant: In HSE06 these atoms have left their sites in the clean stack, by up to 3.3 Å: in charge +5 and +3, Zn45, Zn51, O197 and O237; in charge +4, Zn45, Zn51 and O237; in charge +2, Zn45 and O237; in charge +1, O108 and O237. The energies and levels of such a charge include that rearrangement. With the passivant: In charge +4 and +3 the atoms ended in different forms in HSE06 and r²SCAN, so part of their difference is one of structure. With the passivant: In HSE06's charge +5 the stack has rebonded well beyond the defect, and an atom over 5 Å away has moved by over 1 Å. Its energy and levels include that rearrangement. ", "HSE06": 2.52, "HISS": 3.22, "TASK": 1.48, "r²SCAN": 1.2}], "agreement": {"margin": 0.05, "HISS against HSE06": {"on_each_member's_sign": {"agree": 2, "disagree": 0}, "on_each_pair's_order": {"agree": 1, "disagree": 0}, "mean_difference": 0.63, "mean_absolute_difference_as_percent_of_the_mean_size": 30.3, "mean_absolute_difference_in_changes_between_members_as_percent_of_their_mean_size": 15.9}, "TASK against HSE06": {"on_each_member's_sign": {"agree": 2, "disagree": 0}, "on_each_pair's_order": {"agree": 1, "disagree": 0}, "mean_difference": -0.955, "mean_absolute_difference_as_percent_of_the_mean_size": 45.9, "mean_absolute_difference_in_changes_between_members_as_percent_of_their_mean_size": 19.3}, "r²SCAN against HSE06": {"on_each_member's_sign": {"agree": 2, "disagree": 0}, "on_each_pair's_order": {"agree": 1, "disagree": 0}, "mean_difference": -1.1, "mean_absolute_difference_as_percent_of_the_mean_size": 53.1, "mean_absolute_difference_in_changes_between_members_as_percent_of_their_mean_size": 48.9}}}, {"quantity": "the level +4/+2 with the passivant, in eV over the valence edge of amorphous InGaZn₄O₇", "methods_and_checks": ["Plane-wave PAW DFT, with waves that fade out about a cutoff of 510 eV and end at 561, the one k-point (¼, ¼, ¼) and 0.01 eV of Gaussian smearing. The meta-GGA r²SCAN and the screened hybrid HSE06 each relaxed all the atoms, at a fixed lattice. The learned potential PET-MAD proposed the forms. Each defect is in its lowest held charge, and a group such as OH is whole unless a note says otherwise. A layer's band edges are calculated apart, in the same functional on a k-mesh, and lined up by the potential at its inner atoms. They are the bulk material's, and lack a thin layer's confinement, though a monolayer's are those of the lone sheet. A crystal's have r²SCAN's shift from spin–orbit coupling, which nothing else has, and a glass's lie in the tails of its bands. Against 10 measured activation energies of H₂'s reaction with dangling bonds and of the H's loss, with zero-point terms, HSE06 was 0.35 eV off on average (16% of their size). That missed our marks, but beat predicting no change between like cases. The others' mean misses were: HISS 0.36 eV (17%), r²SCAN 0.39 eV (18%). At the Si and Ge of a channel, its barriers counted from H₂ in the gas were on average 0.33 eV too low (21%), and its energies to free an H atom 0.48 eV too high (18%). Some of the measured barriers count from H₂ dissolved in the oxide, which could move that first error by 0.1 eV (6%) either way. Those are all in Si, SiGe, SiC or SiO₂, and no other material's, passivant's or step's energy was checked. r²SCAN's anharmonic X–H stretches were on average 2.6% from 12 measured ones, some of them on free surfaces. That failed our check, as it did no better between like cases than predicting no change. Against 10 measured levels of dangling bonds at Si and SiC under SiO₂, HSE06 was 0.58 eV off on average (28% of the gap). That failed our check, as it did no better between like cases than predicting no change. On Si its +1/0 levels were on average 0.31 eV too low (28%), and its 0/−1 levels 0.13 eV too high (12%). On SiC those of a C adatom over a second-layer C, which may not be the measured centre, were 2.01 eV too high (62%). Against 46 measured levels of main-group defects in bulk crystals, placed in the middle of such stacks' channels, HSE06 gave a value for 43, and was 0.13 eV off on average (7% of the gap). That missed our marks, but beat predicting no change between like cases. Against 24 measured levels of transition metals placed likewise, HSE06 was 0.18 eV off on average (13% of the gap). That passed our check. Against 9 measured levels in insulators, which are less surely assigned, HSE06 gave a value for 7, and was 0.54 eV off on average (8% of the insulator's calculated gap), mostly too low. That missed our marks, but beat predicting no change between like cases. Against 36 measured valence offsets at insulators, HSE06 was 0.73 eV off on average (36% of their size), mostly too low. That missed our marks, but beat predicting no change between like cases. HSE06's isotropic hyperfine couplings were a median of 22% from 9 measured ones. That missed our marks, but beat predicting no change between like cases."], "members": [{"member": "2 H", "note": "In HSE06's charge +4 the passivant has left the vacancy's neighbours, and bonds only to O223 and O263. That charge's energies and levels are those of the open vacancy with the passivant beside it. In HSE06's charge +3 the passivant has left the vacancy's neighbours, and bonds only to O108 and O244. The vacancy has itself moved or spread, so that charge's energies and levels include a rearrangement. Bare: In r²SCAN charge +2 lies 3.05 eV lower, by its relaxation alone, once the defect has moved to a site nearby, which isn't counted here. With the passivant: In HSE06's charge +3 every held start rebonded, so that the defect left the site at which it was made, or spread into the glass. A level to a charge that stayed includes that rearrangement, which needn't be undone when the carrier returns. With the passivant: In r²SCAN charge +4 lies 2.67 eV lower, by its relaxation alone, once the defect has moved to a site nearby, which isn't counted here. With the passivant: In r²SCAN charge +1 lies 0.99 eV lower, by its relaxation alone, once the defect has moved to a site nearby, which isn't counted here. With the passivant: In HSE06 these atoms have left their sites in the clean stack, by up to 1.6 Å: in charge +2, Zn45. The energies and levels of such a charge include that rearrangement. With the passivant: In charge +1 and 0 the atoms ended in different forms in HSE06 and r²SCAN, so part of their difference is one of structure. ", "HSE06": 1.31, "HISS": 1.72, "TASK": 0.3, "r²SCAN": 0.43}, {"member": "N", "note": "Bare: In r²SCAN charge +2 lies 3.05 eV lower, by its relaxation alone, once the defect has moved to a site nearby, which isn't counted here. With the passivant: In HSE06 these atoms have left their sites in the clean stack, by up to 3.3 Å: in charge +5 and +3, Zn45, Zn51, O197 and O237; in charge +4, Zn45, Zn51 and O237; in charge +2, Zn45 and O237; in charge +1, O108 and O237. The energies and levels of such a charge include that rearrangement. With the passivant: In charge +4 and +3 the atoms ended in different forms in HSE06 and r²SCAN, so part of their difference is one of structure. With the passivant: In HSE06's charge +5 the stack has rebonded well beyond the defect, and an atom over 5 Å away has moved by over 1 Å. Its energy and levels include that rearrangement. ", "HSE06": 2.2, "HISS": 2.7, "TASK": 1.21, "r²SCAN": 1.06}], "agreement": {"margin": 0.05, "HISS against HSE06": {"on_each_member's_sign": {"agree": 2, "disagree": 0}, "on_each_pair's_order": {"agree": 1, "disagree": 0}, "mean_difference": 0.455, "mean_absolute_difference_as_percent_of_the_mean_size": 25.9, "mean_absolute_difference_in_changes_between_members_as_percent_of_their_mean_size": 10.1}, "TASK against HSE06": {"on_each_member's_sign": {"agree": 2, "disagree": 0}, "on_each_pair's_order": {"agree": 1, "disagree": 0}, "mean_difference": -1.0, "mean_absolute_difference_as_percent_of_the_mean_size": 57.0, "mean_absolute_difference_in_changes_between_members_as_percent_of_their_mean_size": 2.2}, "r²SCAN against HSE06": {"on_each_member's_sign": {"agree": 2, "disagree": 0}, "on_each_pair's_order": {"agree": 1, "disagree": 0}, "mean_difference": -1.01, "mean_absolute_difference_as_percent_of_the_mean_size": 57.5, "mean_absolute_difference_in_changes_between_members_as_percent_of_their_mean_size": 29.2}}}, {"quantity": "the level +3/+2 with the passivant, in eV over the valence edge of amorphous InGaZn₄O₇", "methods_and_checks": ["Plane-wave PAW DFT, with waves that fade out about a cutoff of 510 eV and end at 561, the one k-point (¼, ¼, ¼) and 0.01 eV of Gaussian smearing. The meta-GGA r²SCAN and the screened hybrid HSE06 each relaxed all the atoms, at a fixed lattice. The learned potential PET-MAD proposed the forms. Each defect is in its lowest held charge, and a group such as OH is whole unless a note says otherwise. A layer's band edges are calculated apart, in the same functional on a k-mesh, and lined up by the potential at its inner atoms. They are the bulk material's, and lack a thin layer's confinement, though a monolayer's are those of the lone sheet. A crystal's have r²SCAN's shift from spin–orbit coupling, which nothing else has, and a glass's lie in the tails of its bands. Against 10 measured activation energies of H₂'s reaction with dangling bonds and of the H's loss, with zero-point terms, HSE06 was 0.35 eV off on average (16% of their size). That missed our marks, but beat predicting no change between like cases. The others' mean misses were: HISS 0.36 eV (17%), r²SCAN 0.39 eV (18%). At the Si and Ge of a channel, its barriers counted from H₂ in the gas were on average 0.33 eV too low (21%), and its energies to free an H atom 0.48 eV too high (18%). Some of the measured barriers count from H₂ dissolved in the oxide, which could move that first error by 0.1 eV (6%) either way. Those are all in Si, SiGe, SiC or SiO₂, and no other material's, passivant's or step's energy was checked. r²SCAN's anharmonic X–H stretches were on average 2.6% from 12 measured ones, some of them on free surfaces. That failed our check, as it did no better between like cases than predicting no change. Against 10 measured levels of dangling bonds at Si and SiC under SiO₂, HSE06 was 0.58 eV off on average (28% of the gap). That failed our check, as it did no better between like cases than predicting no change. On Si its +1/0 levels were on average 0.31 eV too low (28%), and its 0/−1 levels 0.13 eV too high (12%). On SiC those of a C adatom over a second-layer C, which may not be the measured centre, were 2.01 eV too high (62%). Against 46 measured levels of main-group defects in bulk crystals, placed in the middle of such stacks' channels, HSE06 gave a value for 43, and was 0.13 eV off on average (7% of the gap). That missed our marks, but beat predicting no change between like cases. Against 24 measured levels of transition metals placed likewise, HSE06 was 0.18 eV off on average (13% of the gap). That passed our check. Against 9 measured levels in insulators, which are less surely assigned, HSE06 gave a value for 7, and was 0.54 eV off on average (8% of the insulator's calculated gap), mostly too low. That missed our marks, but beat predicting no change between like cases. Against 36 measured valence offsets at insulators, HSE06 was 0.73 eV off on average (36% of their size), mostly too low. That missed our marks, but beat predicting no change between like cases. HSE06's isotropic hyperfine couplings were a median of 22% from 9 measured ones. That missed our marks, but beat predicting no change between like cases."], "members": [{"member": "2 H", "note": "In HSE06 these two charges are never the lowest together. In HSE06's charge +4 the passivant has left the vacancy's neighbours, and bonds only to O223 and O263. That charge's energies and levels are those of the open vacancy with the passivant beside it. In HSE06's charge +3 the passivant has left the vacancy's neighbours, and bonds only to O108 and O244. The vacancy has itself moved or spread, so that charge's energies and levels include a rearrangement. Bare: In r²SCAN charge +2 lies 3.05 eV lower, by its relaxation alone, once the defect has moved to a site nearby, which isn't counted here. With the passivant: In HSE06's charge +3 every held start rebonded, so that the defect left the site at which it was made, or spread into the glass. A level to a charge that stayed includes that rearrangement, which needn't be undone when the carrier returns. With the passivant: In r²SCAN charge +4 lies 2.67 eV lower, by its relaxation alone, once the defect has moved to a site nearby, which isn't counted here. With the passivant: In r²SCAN charge +1 lies 0.99 eV lower, by its relaxation alone, once the defect has moved to a site nearby, which isn't counted here. With the passivant: In HSE06 these atoms have left their sites in the clean stack, by up to 1.6 Å: in charge +2, Zn45. The energies and levels of such a charge include that rearrangement. With the passivant: In charge +1 and 0 the atoms ended in different forms in HSE06 and r²SCAN, so part of their difference is one of structure. ", "HSE06": 0.98, "HISS": 1.24, "TASK": -0.17, "r²SCAN": 0.11}, {"member": "H", "note": "In HSE06's charge +3 the passivant has left the vacancy's neighbours, and bonds only to O223. That charge's energies and levels are those of the open vacancy with the passivant beside it. In HSE06's charge +2 the passivant has left the vacancy's neighbours, and bonds only to O108. The vacancy has itself moved or spread, so that charge's energies and levels include a rearrangement. In HSE06's charge +1 the passivant has left the vacancy's neighbours, and bonds only to O108. The vacancy has itself moved or spread, so that charge's energies and levels include a rearrangement. Bare: In r²SCAN charge +2 lies 3.14 eV lower, by its relaxation alone, once the defect has moved to a site nearby, which isn't counted here. With the passivant: In r²SCAN charge +3 lies 3.45 eV lower, by its relaxation alone, once the defect has moved to a site nearby, which isn't counted here. With the passivant: In r²SCAN charge +2 lies 0.16 eV lower, by its relaxation alone, once the defect has moved to a site nearby, which isn't counted here. With the passivant: In HSE06 these atoms have left their sites in the clean stack, by up to 1.8 Å: in charge +2 and +1, Zn45 and O237. The energies and levels of such a charge include that rearrangement. ", "HSE06": 0.28, "HISS": 0.76, "TASK": -0.84, "r²SCAN": -0.6}, {"member": "N", "note": "In HSE06 these two charges are never the lowest together. Bare: In r²SCAN charge +2 lies 3.05 eV lower, by its relaxation alone, once the defect has moved to a site nearby, which isn't counted here. With the passivant: In HSE06 these atoms have left their sites in the clean stack, by up to 3.3 Å: in charge +5 and +3, Zn45, Zn51, O197 and O237; in charge +4, Zn45, Zn51 and O237; in charge +2, Zn45 and O237; in charge +1, O108 and O237. The energies and levels of such a charge include that rearrangement. With the passivant: In charge +4 and +3 the atoms ended in different forms in HSE06 and r²SCAN, so part of their difference is one of structure. With the passivant: In HSE06's charge +5 the stack has rebonded well beyond the defect, and an atom over 5 Å away has moved by over 1 Å. Its energy and levels include that rearrangement. ", "r²SCAN": 0.92}]}, {"quantity": "the level +2/+1 with the passivant, in eV over the valence edge of amorphous InGaZn₄O₇", "methods_and_checks": ["Plane-wave PAW DFT, with waves that fade out about a cutoff of 510 eV and end at 561, the one k-point (¼, ¼, ¼) and 0.01 eV of Gaussian smearing. The meta-GGA r²SCAN and the screened hybrid HSE06 each relaxed all the atoms, at a fixed lattice. The learned potential PET-MAD proposed the forms. Each defect is in its lowest held charge, and a group such as OH is whole unless a note says otherwise. A layer's band edges are calculated apart, in the same functional on a k-mesh, and lined up by the potential at its inner atoms. They are the bulk material's, and lack a thin layer's confinement, though a monolayer's are those of the lone sheet. A crystal's have r²SCAN's shift from spin–orbit coupling, which nothing else has, and a glass's lie in the tails of its bands. Against 10 measured activation energies of H₂'s reaction with dangling bonds and of the H's loss, with zero-point terms, HSE06 was 0.35 eV off on average (16% of their size). That missed our marks, but beat predicting no change between like cases. The others' mean misses were: HISS 0.36 eV (17%), r²SCAN 0.39 eV (18%). At the Si and Ge of a channel, its barriers counted from H₂ in the gas were on average 0.33 eV too low (21%), and its energies to free an H atom 0.48 eV too high (18%). Some of the measured barriers count from H₂ dissolved in the oxide, which could move that first error by 0.1 eV (6%) either way. Those are all in Si, SiGe, SiC or SiO₂, and no other material's, passivant's or step's energy was checked. r²SCAN's anharmonic X–H stretches were on average 2.6% from 12 measured ones, some of them on free surfaces. That failed our check, as it did no better between like cases than predicting no change. Against 10 measured levels of dangling bonds at Si and SiC under SiO₂, HSE06 was 0.58 eV off on average (28% of the gap). That failed our check, as it did no better between like cases than predicting no change. On Si its +1/0 levels were on average 0.31 eV too low (28%), and its 0/−1 levels 0.13 eV too high (12%). On SiC those of a C adatom over a second-layer C, which may not be the measured centre, were 2.01 eV too high (62%). Against 46 measured levels of main-group defects in bulk crystals, placed in the middle of such stacks' channels, HSE06 gave a value for 43, and was 0.13 eV off on average (7% of the gap). That missed our marks, but beat predicting no change between like cases. Against 24 measured levels of transition metals placed likewise, HSE06 was 0.18 eV off on average (13% of the gap). That passed our check. Against 9 measured levels in insulators, which are less surely assigned, HSE06 gave a value for 7, and was 0.54 eV off on average (8% of the insulator's calculated gap), mostly too low. That missed our marks, but beat predicting no change between like cases. Against 36 measured valence offsets at insulators, HSE06 was 0.73 eV off on average (36% of their size), mostly too low. That missed our marks, but beat predicting no change between like cases. HSE06's isotropic hyperfine couplings were a median of 22% from 9 measured ones. That missed our marks, but beat predicting no change between like cases."], "members": [{"member": "2 H", "note": "In HSE06 these two charges are never the lowest together. In HSE06's charge +4 the passivant has left the vacancy's neighbours, and bonds only to O223 and O263. That charge's energies and levels are those of the open vacancy with the passivant beside it. In HSE06's charge +3 the passivant has left the vacancy's neighbours, and bonds only to O108 and O244. The vacancy has itself moved or spread, so that charge's energies and levels include a rearrangement. Bare: In r²SCAN charge +2 lies 3.05 eV lower, by its relaxation alone, once the defect has moved to a site nearby, which isn't counted here. With the passivant: In HSE06's charge +3 every held start rebonded, so that the defect left the site at which it was made, or spread into the glass. A level to a charge that stayed includes that rearrangement, which needn't be undone when the carrier returns. With the passivant: In r²SCAN charge +4 lies 2.67 eV lower, by its relaxation alone, once the defect has moved to a site nearby, which isn't counted here. With the passivant: In r²SCAN charge +1 lies 0.99 eV lower, by its relaxation alone, once the defect has moved to a site nearby, which isn't counted here. With the passivant: In HSE06 these atoms have left their sites in the clean stack, by up to 1.6 Å: in charge +2, Zn45. The energies and levels of such a charge include that rearrangement. With the passivant: In charge +1 and 0 the atoms ended in different forms in HSE06 and r²SCAN, so part of their difference is one of structure. ", "HSE06": 4.56, "HISS": 5.25, "TASK": 4.3, "r²SCAN": 4.32}, {"member": "H", "note": "In HSE06's charge +3 the passivant has left the vacancy's neighbours, and bonds only to O223. That charge's energies and levels are those of the open vacancy with the passivant beside it. In HSE06's charge +2 the passivant has left the vacancy's neighbours, and bonds only to O108. The vacancy has itself moved or spread, so that charge's energies and levels include a rearrangement. In HSE06's charge +1 the passivant has left the vacancy's neighbours, and bonds only to O108. The vacancy has itself moved or spread, so that charge's energies and levels include a rearrangement. Bare: In r²SCAN charge +2 lies 3.14 eV lower, by its relaxation alone, once the defect has moved to a site nearby, which isn't counted here. With the passivant: In r²SCAN charge +3 lies 3.45 eV lower, by its relaxation alone, once the defect has moved to a site nearby, which isn't counted here. With the passivant: In r²SCAN charge +2 lies 0.16 eV lower, by its relaxation alone, once the defect has moved to a site nearby, which isn't counted here. With the passivant: In HSE06 these atoms have left their sites in the clean stack, by up to 1.8 Å: in charge +2 and +1, Zn45 and O237. The energies and levels of such a charge include that rearrangement. ", "HSE06": 2.72, "HISS": 3.34, "TASK": 2.01, "r²SCAN": 1.84}, {"member": "N", "note": "In HSE06 these two charges are never the lowest together. Bare: In r²SCAN charge +2 lies 3.05 eV lower, by its relaxation alone, once the defect has moved to a site nearby, which isn't counted here. With the passivant: In HSE06 these atoms have left their sites in the clean stack, by up to 3.3 Å: in charge +5 and +3, Zn45, Zn51, O197 and O237; in charge +4, Zn45, Zn51 and O237; in charge +2, Zn45 and O237; in charge +1, O108 and O237. The energies and levels of such a charge include that rearrangement. With the passivant: In charge +4 and +3 the atoms ended in different forms in HSE06 and r²SCAN, so part of their difference is one of structure. With the passivant: In HSE06's charge +5 the stack has rebonded well beyond the defect, and an atom over 5 Å away has moved by over 1 Å. Its energy and levels include that rearrangement. ", "HSE06": 2.24, "HISS": 2.85, "TASK": 1.44, "r²SCAN": 1.31}], "agreement": {"margin": 0.05, "HISS against HSE06": {"on_each_member's_sign": {"agree": 3, "disagree": 0}, "on_each_pair's_order": {"agree": 3, "disagree": 0}, "mean_difference": 0.64, "mean_absolute_difference_as_percent_of_the_mean_size": 20.2, "mean_absolute_difference_in_changes_between_members_as_percent_of_their_mean_size": 3.4}, "TASK against HSE06": {"on_each_member's_sign": {"agree": 3, "disagree": 0}, "on_each_pair's_order": {"agree": 3, "disagree": 0}, "mean_difference": -0.59, "mean_absolute_difference_as_percent_of_the_mean_size": 18.6, "mean_absolute_difference_in_changes_between_members_as_percent_of_their_mean_size": 23.3}, "r²SCAN against HSE06": {"on_each_member's_sign": {"agree": 3, "disagree": 0}, "on_each_pair's_order": {"agree": 3, "disagree": 0}, "mean_difference": -0.683, "mean_absolute_difference_as_percent_of_the_mean_size": 21.5, "mean_absolute_difference_in_changes_between_members_as_percent_of_their_mean_size": 29.7}}}, {"quantity": "the level +1/0 with the passivant, in eV over the valence edge of amorphous InGaZn₄O₇", "methods_and_checks": ["Plane-wave PAW DFT, with waves that fade out about a cutoff of 510 eV and end at 561, the one k-point (¼, ¼, ¼) and 0.01 eV of Gaussian smearing. The meta-GGA r²SCAN and the screened hybrid HSE06 each relaxed all the atoms, at a fixed lattice. The learned potential PET-MAD proposed the forms. Each defect is in its lowest held charge, and a group such as OH is whole unless a note says otherwise. A layer's band edges are calculated apart, in the same functional on a k-mesh, and lined up by the potential at its inner atoms. They are the bulk material's, and lack a thin layer's confinement, though a monolayer's are those of the lone sheet. A crystal's have r²SCAN's shift from spin–orbit coupling, which nothing else has, and a glass's lie in the tails of its bands. Against 10 measured activation energies of H₂'s reaction with dangling bonds and of the H's loss, with zero-point terms, HSE06 was 0.35 eV off on average (16% of their size). That missed our marks, but beat predicting no change between like cases. The others' mean misses were: HISS 0.36 eV (17%), r²SCAN 0.39 eV (18%). At the Si and Ge of a channel, its barriers counted from H₂ in the gas were on average 0.33 eV too low (21%), and its energies to free an H atom 0.48 eV too high (18%). Some of the measured barriers count from H₂ dissolved in the oxide, which could move that first error by 0.1 eV (6%) either way. Those are all in Si, SiGe, SiC or SiO₂, and no other material's, passivant's or step's energy was checked. r²SCAN's anharmonic X–H stretches were on average 2.6% from 12 measured ones, some of them on free surfaces. That failed our check, as it did no better between like cases than predicting no change. Against 10 measured levels of dangling bonds at Si and SiC under SiO₂, HSE06 was 0.58 eV off on average (28% of the gap). That failed our check, as it did no better between like cases than predicting no change. On Si its +1/0 levels were on average 0.31 eV too low (28%), and its 0/−1 levels 0.13 eV too high (12%). On SiC those of a C adatom over a second-layer C, which may not be the measured centre, were 2.01 eV too high (62%). Against 46 measured levels of main-group defects in bulk crystals, placed in the middle of such stacks' channels, HSE06 gave a value for 43, and was 0.13 eV off on average (7% of the gap). That missed our marks, but beat predicting no change between like cases. Against 24 measured levels of transition metals placed likewise, HSE06 was 0.18 eV off on average (13% of the gap). That passed our check. Against 9 measured levels in insulators, which are less surely assigned, HSE06 gave a value for 7, and was 0.54 eV off on average (8% of the insulator's calculated gap), mostly too low. That missed our marks, but beat predicting no change between like cases. Against 36 measured valence offsets at insulators, HSE06 was 0.73 eV off on average (36% of their size), mostly too low. That missed our marks, but beat predicting no change between like cases. HSE06's isotropic hyperfine couplings were a median of 22% from 9 measured ones. That missed our marks, but beat predicting no change between like cases."], "members": [{"member": "2 H", "note": "In HSE06 these two charges are never the lowest together. In HSE06's charge +4 the passivant has left the vacancy's neighbours, and bonds only to O223 and O263. That charge's energies and levels are those of the open vacancy with the passivant beside it. In HSE06's charge +3 the passivant has left the vacancy's neighbours, and bonds only to O108 and O244. The vacancy has itself moved or spread, so that charge's energies and levels include a rearrangement. Bare: In r²SCAN charge +2 lies 3.05 eV lower, by its relaxation alone, once the defect has moved to a site nearby, which isn't counted here. With the passivant: In HSE06's charge +3 every held start rebonded, so that the defect left the site at which it was made, or spread into the glass. A level to a charge that stayed includes that rearrangement, which needn't be undone when the carrier returns. With the passivant: In r²SCAN charge +4 lies 2.67 eV lower, by its relaxation alone, once the defect has moved to a site nearby, which isn't counted here. With the passivant: In r²SCAN charge +1 lies 0.99 eV lower, by its relaxation alone, once the defect has moved to a site nearby, which isn't counted here. With the passivant: In HSE06 these atoms have left their sites in the clean stack, by up to 1.6 Å: in charge +2, Zn45. The energies and levels of such a charge include that rearrangement. With the passivant: In charge +1 and 0 the atoms ended in different forms in HSE06 and r²SCAN, so part of their difference is one of structure. ", "HISS": 2.89, "TASK": 1.64, "r²SCAN": 0.74}, {"member": "N", "note": "In HSE06 these two charges are never the lowest together. Bare: In r²SCAN charge +2 lies 3.05 eV lower, by its relaxation alone, once the defect has moved to a site nearby, which isn't counted here. With the passivant: In HSE06 these atoms have left their sites in the clean stack, by up to 3.3 Å: in charge +5 and +3, Zn45, Zn51, O197 and O237; in charge +4, Zn45, Zn51 and O237; in charge +2, Zn45 and O237; in charge +1, O108 and O237. The energies and levels of such a charge include that rearrangement. With the passivant: In charge +4 and +3 the atoms ended in different forms in HSE06 and r²SCAN, so part of their difference is one of structure. With the passivant: In HSE06's charge +5 the stack has rebonded well beyond the defect, and an atom over 5 Å away has moved by over 1 Å. Its energy and levels include that rearrangement. ", "HSE06": 2.35, "HISS": 2.76, "TASK": 0.97, "r²SCAN": 1.17}]}]}